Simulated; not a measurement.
{"formula": "CsCuSnF6", "space_group": "P312", "property": "relaxed structure and formation energy", "method": {"name": "r²SCAN", "program": "dft", "known_error": "On oxides and halides in our tests, it missed measured formation enthalpies by 0.07 eV per atom and volumes by 1% on average. Its competing phases and elements may have used any of our builds. Put on one zero, their energies agreed within 0.13 meV per atom in nine of ten, but about one magnetic run in fifty ended in another state."}, "notes": ["A learned potential took the relaxation's first steps, and DFT finished it. No distortion of lower symmetry was looked for, except any that an order of spins or orbitals brings, so the crystal may be unstable against one.", "The values with spin–orbit coupling rest on a further run, with no atom moved. All the others leave it out.", "The hull is built from a list of measured and predicted phases of these elements, in the same method. Most of those were relaxed by a learned potential and then loosely by DFT, which in a few left the potential's cell as it was.", "In our tests the cohesive energies of 22 transition metals missed by 0.4 eV per atom on average, and a compound carries its elements' errors in proportion.", "The formation energy is relative to bcc Cs, fcc Cu, grey Sn and F₂ molecules.", "Our list of phases has no other structure of this formula, so none was compared.", "r²SCAN puts Cu's and Ag's filled d levels too high, so such a compound's gap is typically 1 to 2 eV too narrow, and can close."], "caution": "Some of these results are doubtful; see the notes after them.", "values": {"formation_energy_eV_per_atom": -2.462, "energy_above_hull_meV_per_atom": 102, "cohesive_energy_eV_per_atom": 3.92, "band_gap_eV": 0.51, "gap_is_direct": true, "least_direct_gap_eV": 0.51, "density_g_per_cm3": 3.96, "volume_Å3_per_atom": 19.99, "magnetic_order": "none", "formation_energy_with_spin_orbit_eV_per_atom": -2.459, "band_gap_with_spin_orbit_eV": 0.48, "least_direct_gap_with_spin_orbit_eV": 0.48, "dimensions_of_bonding": 3, "is_polar": false, "nearest_neighbours_Å": {"Sn–F": 1.98, "Cu–F": 2.24, "Cs–F": 3.0}, "neighbours": {"Cs": "6 F at 3.00 Å [CsF₆ octahedron, angles 77 to 107°]", "Cu": "6 F at 2.24 Å [CuF₆ octahedron, angles 72 to 97°]", "Sn": "6 F at 1.98 Å [SnF₆ octahedron, angles 84 to 95°]", "F": "1 Sn at 1.98 Å, 1 Cu at 2.24 Å (Sn–F–Cu 102°) and 1 Cs at 3.00 Å"}, "shortest_distances_of_other_pairs_Å": {"Cu–Sn": 3.29}, "lowest_mixture_of_other_formulas": [{"formula": "Cs2SnF6", "space_group": "P-3m1", "share_of_atoms": 0.5, "formation_energy_eV_per_atom": -3.016, "structure_is_from": "the Materials Project"}, {"formula": "CuSnF6", "space_group": "P-1", "share_of_atoms": 0.444, "formation_energy_eV_per_atom": -2.376, "structure_is_from": "the Materials Project"}, {"formula": "Cu", "share_of_atoms": 0.056}], "energy_above_that_mixture_meV_per_atom": 102}, "structure": {"cell": {"a": 5.694, "c": 6.408}, "sites": [["Cs", "1a", 0, 0, 0], ["Cu", "1d", "1/3", "2/3", 0.5], ["Sn", "1f", "2/3", "1/3", 0.5], ["F", "6l", 0.396, 0.0342, 0.6761]], "relaxed_in": "r²SCAN", "before_relaxation": {"source": "a calculated one from the Alexandria database", "space_group": "P312", "cell": {"a": 5.801, "c": 6.378}, "sites": [["Cs", "1a", 0, 0, 0], ["Cu", "1d", "1/3", "2/3", 0.5], ["Sn", "1f", "2/3", "1/3", 0.5], ["F", "6l", 0.3973, 0.0328, 0.6799]]}}, "notes_on_the_results": {"notes": ["With a gap as narrow as this crystal's, r²SCAN can put the wrong valley lowest, as it does in Ge.", "Through its 6 F, Cu shares edges with 3 Sn. Through its 6 F, Sn shares edges with 3 Cu. That count leaves out Cs.", "No moments survive from a start with parallel spins.", "The band gap is direct, at Γ."]}, "run_times": {"relaxation_and_ground_state": ["The learned potential PET-MAD, first guess at the structure, which DFT may not use (9 atoms): 10 s on 4 vCPUs (AMD EPYC).", "r²SCAN single point, 4 runs (9 atoms): from 8 s (81 k-points) to 21 s (294 k-points) on 4 vCPUs (Intel Xeon), summing to 64 s.", "r²SCAN relaxation (9 atoms, 5×5×5 k-mesh, 3 steps): 16 s on 4 vCPUs (Intel Xeon).", "r²SCAN single point with band energies, 2 runs (9 atoms, 150 k-points): 16 s (bands at 20 k-points) and 27 s (bands at 96 k-points) on 4 vCPUs (Intel Xeon).", "r²SCAN+SOC single point with band energies (9 atoms, 81 k-points, bands at 8 k-points): 19 s on 4 vCPUs (Intel Xeon).", "Together these used 10 vCPU-minutes."]}}